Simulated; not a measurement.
{"material": "amorphous Ta₅₀Ti₂₉Al₂₁ oxide", "nominal_atomic_percent": {"Al": 6.68, "O": 68.2, "Ta": 15.9, "Ti": 9.22}, "how_its_cells_were_made": "The learned potential PET-MAD-S 1.6 cooled 6 melts of about 98 atoms (starting temperature 3900 to 4400 K) at 85 to 97 K/ps, with its pressure corrected to DFT's, to 45% of their starting temperature, and then to 300 K in a few ps. VASP, in r²SCAN+rVV10 without spin, then relaxed each glass's atoms and volume at 0 K. Springs kept the hot anions from pairing. So fast a quench leaves more disorder than a real glass has, and the composition may really crystallise or unmix.", "cell": "Number 1 of 6. One cell's values scatter about the glass's.", "atoms_in_the_cell": {"Al": 6, "O": 67, "Ta": 16, "Ti": 9}, "structure": {"method": "A learned potential's quench, last relaxed in r²SCAN+rVV10 by our DFT code.", "cubic_cell_side_angstrom": 10.768, "positions_angstrom": {"Al": [[1.45, 1.7, 2.73], [6.98, 2.44, 2.24], [2.07, 9.33, 2.03], [5.91, 10.69, 8.73], [9.61, 5.42, 1.67], [6.64, 2.69, 9.67]], "O": [[0.96, 2.35, 1.1], [5.99, 0.5, 6.96], [1.11, 0.13, 2.02], [5.61, 3.55, 2.77], [7.54, 5.87, 2.03], [7.63, 2.59, 3.95], [9.35, 3.99, 2.64], [0.58, 5.22, 1.26], [7.75, 0.06, 4.93], [2.56, 5.79, 10.36], [6.28, 4.4, 9.27], [0.49, 2.42, 4.09], [6.93, 10.53, 10.22], [2.17, 7.53, 1.58], [9.4, 3.84, 8.21], [3.24, 1.77, 7.15], [0.84, 5.66, 3.94], [6.44, 3.25, 6.73], [5.99, 8.85, 8.29], [4.59, 6.36, 8.37], [3.7, 10.02, 2.09], [4.16, 10.3, 8.21], [1.72, 7.16, 5.81], [3.4, 3.39, 10.45], [4.7, 10.02, 4.64], [3.59, 6.0, 3.5], [7.64, 9.11, 2.19], [3.26, 1.99, 2.77], [5.04, 5.14, 5.39], [8.4, 1.44, 1.69], [1.38, 4.23, 6.48], [7.76, 1.84, 8.69], [10.72, 10.34, 4.73], [2.68, 4.33, 2.07], [5.24, 1.59, 9.4], [7.01, 6.11, 7.28], [8.77, 8.22, 8.49], [8.83, 2.3, 6.01], [5.02, 5.5, 0.6], [10.32, 1.54, 9.67], [4.55, 7.73, 6.28], [1.68, 9.42, 0.23], [0.16, 7.06, 9.94], [5.2, 1.67, 4.82], [2.0, 7.93, 8.42], [4.06, 3.95, 8.15], [9.72, 10.19, 0.47], [2.57, 0.78, 4.99], [10.5, 6.24, 7.6], [6.24, 7.21, 3.89], [0.88, 4.04, 9.55], [6.03, 0.86, 2.18], [2.79, 9.49, 6.53], [9.01, 5.13, 10.73], [3.88, 8.19, 9.98], [3.06, 3.43, 4.94], [9.66, 7.0, 2.47], [6.95, 3.25, 0.58], [7.05, 6.87, 10.17], [1.9, 8.79, 3.71], [9.14, 0.03, 7.3], [0.48, 1.85, 6.99], [2.27, 1.1, 9.81], [10.63, 8.65, 6.55], [0.32, 9.97, 9.07], [9.6, 4.84, 5.28], [8.64, 8.18, 4.83]], "Ta": [[6.95, 1.68, 5.66], [6.84, 5.27, 0.39], [4.06, 0.2, 6.21], [4.48, 0.5, 3.15], [9.55, 1.83, 8.0], [10.23, 5.14, 9.21], [5.6, 4.82, 7.24], [9.49, 3.25, 4.33], [0.54, 5.68, 5.88], [9.24, 9.86, 5.64], [8.0, 10.57, 0.97], [0.71, 0.35, 10.73], [10.67, 8.31, 8.47], [8.01, 7.58, 3.16], [3.98, 4.0, 3.48], [3.87, 8.33, 8.02]], "Ti": [[2.22, 7.67, 10.4], [1.7, 3.87, 0.44], [7.14, 7.49, 8.49], [1.85, 2.31, 5.91], [4.74, 6.85, 4.74], [3.53, 2.14, 9.03], [1.84, 6.0, 2.53], [1.42, 8.98, 5.36], [4.1, 5.12, 9.78]]}}, "density": {"method": "The volume that VASP's r²SCAN+rVV10 gave after the learned potential's quench.", "known_error": "It was 4% from the measured density (root mean square) in 45 oxide glasses and dense films.", "g_per_cm3": 6.06}, "thermal_conductivity": {"method": "Calculated by the harmonic theory of Allen and Feldman, in r²SCAN+rVV10 without spin, by our plane-wave PAW DFT code. That relaxed the cell's atoms again at its volume, to 0.003 eV/Å, and found its force constants by perturbation theory, at 500 eV and Γ. They were interpolated to 4×4×4 wavevectors, with the long-ranged forces of the Born charges. A mode's diffusivity sums its couplings to the others by the heat flux, and we gave that sum's delta function a Gaussian's standard deviation of 1.2 meV, which is four spacings of the lower half of the modes. The modes have Bose–Einstein statistics, and the structure is frozen at every temperature. Anharmonicity, the long free paths of sound waves, any electrons' heat and a film's interfaces are left out.", "known_error": "It usually reads low, and it failed its check on films. For about 55 bulk oxide glasses at room temperature, it gave a median 0.8 of the measured value, and 0.65 to 1.1 for eight in ten. About a quarter of those were measured as diffusivities, which we multiplied by our own heat capacities. For 19 oxide and nitride films the median was 0.8 too, but that range was 0.5 to 1.6, and it predicted the changes between one laboratory's films no better than assuming none. In–Zn and In–Ga–Zn oxides read 0.45 to 0.75, and no oxide of Hf or Zr could be checked. Other temperatures are nearly unchecked, and the cold values can be much lower still, as Si₃N₄'s was at 100 K.", "at_300_k_w_per_m_k": 0.807, "along_x_y_and_z_at_300_k_w_per_m_k": [0.776, 0.85, 0.796], "by_temperature_w_per_m_k": {"100 K": 0.393, "150 K": 0.547, "200 K": 0.661, "250 K": 0.745, "300 K": 0.807, "400 K": 0.89, "500 K": 0.938, "600 K": 0.968}}, "dielectric_response": {"method": "Perturbation theory in r²SCAN+rVV10 by our DFT code, on a shifted 2×2×2 mesh, with the ions' part from the harmonic modes at Γ. One soft mode can dominate that part in a cell.", "known_error": "These weren't themselves checked against measurements. In 356 oxide cells both constants were a median 2% above those of a method in VASP, whose static constant erred by about 25% against measured oxides. That one was 1.6 to 1.8 times too high for five of nine films with much La or Zr, and only 0.4 to 0.6 of the four highest measured constants, those of Nb₂O₅, SrTa₂O₆, LaLuO₃ and a bismuth borate.", "electronic_dielectric_constant": 4.31, "static_dielectric_constant": 19.5, "mean_born_charges_e": {"Al": 3.4, "O": -2.4, "Ta": 6.02, "Ti": 4.92}}, "run_times": ["r²SCAN+rVV10 relaxation, perturbation theory with a field and Allen–Feldman sums in our DFT code (98 atoms): 495 s on 16 vCPUs (AMD EPYC)."]}